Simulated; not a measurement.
{"formula": "AgGa3Al", "space_group": "P6_3mc", "property": "orbital make-up of the electronic states", "method": {"name": "r²SCAN, with Löwdin's projections of the states", "program": "our DFT code", "known_error": "In our tests on 61 crystals, our DFT code and VASP agreed within 0.05 eV on a centre and 1 point on a share nine times in ten, but another choice of orbitals often changes a share by 10 to 60% of itself, and typically moves a centre by 0.1 eV, or by 0.3 for an early metal's d and 0.7 for a metal's p."}, "notes": ["Our DFT code projects the states on free atoms' orbitals, made orthogonal by Löwdin's method, and our own script averages over energy, so counts and shares are approximate.", "A shell's centre is the mean energy of the middle 80% of its filled states, over all its element's atoms, and its marks are the means around their 10% and 90% points. Its count includes its share of the bonds, so a formally empty shell has one too.", "Energies are from the Fermi level, and states are counted down to −12 eV, or −17 for Ga 4s, Ga 4p and Al 3p. A shell may have gaps between its marks, so its centre is a mean and needn't be a level. Weight in a distant band can pull a mark far out, and the centre too.", "Densities of states are of both spins, and are converged to about 5%, except beside narrow peaks and in dips. Those at the Fermi level are averaged over about 0.1 eV, so beside a steep edge they take in its tail.", "The rest of the states lies in shells that aren't named, such as most elements' outer s, or in no orbital, as between the atoms. Most metals' empty p shells aren't projected on, so their neighbours' counts and shares take in part of that weight."], "structure": {"cell": {"a": 2.939, "c": 22.727}, "sites": [["Ag", "2b", "1/3", "2/3", 0], ["Ga", "2a", 0, 0, 0.1009], ["Ga", "2b", "1/3", "2/3", 0.4006], ["Ga", "2b", "1/3", "2/3", 0.704], ["Al", "2a", 0, 0, 0.3031]], "relaxed_in": "r²SCAN", "starting_structure": "a calculated one from the Alexandria database"}, "values": {"filled_shells": {"Ag 4d": {"electrons_per_atom": 9.8, "centre_eV": -5.38, "lower_mark_eV": -6.6, "upper_mark_eV": -4.1}, "Ga 4s": {"electrons_per_atom": 1.2, "centre_eV": -5.55, "lower_mark_eV": -10.2, "upper_mark_eV": -1.0}, "Ga 4p": {"electrons_per_atom": 2.0, "centre_eV": -4.36, "lower_mark_eV": -9.2, "upper_mark_eV": -0.8}, "Al 3p": {"electrons_per_atom": 1.9, "centre_eV": -4.82, "lower_mark_eV": -9.7, "upper_mark_eV": -0.9}}, "states_at_the_fermi_level_per_eV_per_atom": 0.32, "mean_states_per_eV_per_atom_in_ranges_from_the_fermi_level": {"−1.5 to 0 eV": 0.33, "−0.3 to 0 eV": 0.33, "0 to 0.3 eV": 0.33, "0 to 1.5 eV": 0.34}, "shares_at_the_fermi_level_percent": {"Ga 4p": 46, "Ga 4s": 22, "Al 3p": 13, "Ag 4d": 3, "the rest": 15}, "states_at_the_fermi_level_per_eV_per_atom_of_its_element": {"Ag 4d": 0.052, "Ga 4s": 0.12, "Ga 4p": 0.25, "Al 3p": 0.22}}, "ground_state": {"method": "r²SCAN", "program": "our DFT code", "energy_above_hull_meV_per_atom": 99, "magnetic_order": "none"}, "notes_on_the_results": {"notes": ["Within 1.5 eV of the Fermi level the density of states, per eV and atom and averaged over about 0.1 eV, is highest (0.40) at +0.75 eV. Within 1.5 eV of the Fermi level it is lowest (0.29) at +1.05 eV."]}, "run_times": {"this_property": ["Our DFT code, r²SCAN single point with density of states (10 atoms, 588 k-points, 2,028-point k-mesh for the density of states): 21 s on 16 vCPUs (AMD EPYC)."]}}